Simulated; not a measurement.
{"pair": "Li–Li", "atomic_numbers": [3, 3], "series": ["Short-range repulsion between Li and another atom", "Short-range repulsion between two atoms of one element"], "about": "The energy of two neutral atoms as they're pushed together, over that of the separate atoms in the same method. It sets how an ion scatters and slows in plasma etching, sputtering and implantation. Each value is that of the lowest electronic state found with the nuclei at rest. A real collision can be too fast to stay in that state, and can eject electrons, and in a solid the neighbours change the last few eV.", "method": "All-electron calculations in PySCF, spin-unrestricted, with scalar relativity (spin-free X2C), Gaussian nuclei, density fitting and no spin–orbit coupling. The basis is Dyall's uncontracted all-electron triple-zeta one, to which we added even-tempered diffuse functions, and d and f functions in its gaps. It has no counterpoise correction. Of the functionals, r²SCAN is the main one, and only ωB97M-V has a term for dispersion.", "search": "At each distance r²SCAN searched the spins and the numbers of filled σ, π, δ and φ orbitals, in the like double-zeta basis, with real orbitals and the symmetry C2v. It moved one electron at a time, tried the neighbouring distances' configurations and orbitals, and tried opposite spins on the two atoms. The other methods ranked up to twelve of its configurations within 2 eV of its lowest, in that basis. Its own lowest few and each of theirs were then run in the triple-zeta basis, where each method gives its lowest. They all start from r²SCAN's orbitals, so they can miss a state that it puts higher or lacks, as where Hartree–Fock would part the two spins further, or slide into another of the same symmetry. No solution's stability was tested, so one may be a saddle point, and too high. For each free atom, up to eight within 2 eV were run in every method. A d-block atom was also run from every high-spin filling of its s and d orbitals, and of their hybrids. Under about 100 eV, Hartree–Fock then made a like search of its own for the pair, and gives the lower of its two results. MP2 and CCSD(T) weren't run on that search's states.", "correlated_methods": "CCSD(T) is unrestricted MP2 in the triple-zeta basis, plus the difference between CCSD(T) and MP2 in the double-zeta one, without its highest empty orbitals. For the pair it's the lowest over the configurations that are lowest in r²SCAN, ωB97M-V or MP2. A run with an amplitude over 0.6 has broken down, and isn't counted, for the pair or for an atom. CCSD(T) also needs the same Hartree–Fock determinant in both bases. So under 100 eV it isn't given where a jump in the difference between their MP2 correlation energies suggests otherwise, as at about 0.2% of points. MP2 and CCSD(T) correlate all 6 electrons.", "formulas": "ZBL, Kr–C and Molière aren't calculations of this pair. They're the general screened Coulomb formulas that simulators of sputtering and implantation use, with the last two on Firsov's screening length, as in SDTrimSP's manual (Mutzke et al., report IPP 2019-02).", "numerical_checks": "A sample of 89 pairs was searched again, about twice as widely. Atoms with open d shells are the hardest to search, and there is one such atom in 39 of those pairs, and two in 14. Of the sample's 1845 distances, the second search was over 0.05 eV lower at 5 (at worst by 0.08 eV, for Mg–La at 2.2 Å, or 4% of its energy of 2.11 eV), and the first at 4 (at worst by 0.12 eV, for Br–Zr at 2 Å, or 7.1% of its energy of -1.67 eV). At 24 test geometries of 12 pairs, a much finer grid, exact integrals on the same density, and dropping fewer nearly dependent functions each moved r²SCAN's repulsion by at most 0.004 eV, and at most 0.7%.", "lab_check": "This sort of pair hasn't been checked against measurements, which we have only for pairs of noble gases. Pairs of noble gases missed our check against 26 curves of 14 pairs, which were fitted to the scattering of fast beams between 1954 and 1974, and mostly come from one review (Leonas, Sov. Phys. Usp. 15, 266 (1973)). At the middles of those curves, from 0.4 to 78 eV, r²SCAN's closest approach is off by a mean 5.4% (the mark was 5%, the signed mean is +3.7% and the worst 13%), CCSD(T)'s by 5.4% and the ZBL formula's by 9.7%. In its changes between pairs, of a mean 0.61 Å, r²SCAN is off by 21% (the mark was a third), with the right sign in 219 of the 222 over 0.1 Å.", "doubts": ["Some of these results are doubtful; see the notes after them."], "free_atoms_in_r²SCAN": {"Li": {"spin": 1, "highest_filled_level_eV": -3.26}}, "energies_eV": [{"distance_Å": 0.05, "r²SCAN": 2025.0, "LDA": 2026.7, "PBE0": 2025.1, "ωB97M-V": 2024.3, "Hartree–Fock": 2026.2, "MP2": 2025.1, "CCSD(T)": 2024.7, "ZBL": 1934.8, "Kr–C": 2057.3, "Molière": 1966.2}, {"distance_Å": 0.07, "r²SCAN": 1318.3, "LDA": 1319.5, "PBE0": 1318.4, "ωB97M-V": 1317.6, "Hartree–Fock": 1319.4, "MP2": 1318.4, "CCSD(T)": 1318.0, "ZBL": 1247.7, "Kr–C": 1349.0, "Molière": 1284.0}, {"distance_Å": 0.1, "r²SCAN": 812.8, "LDA": 813.2, "PBE0": 812.8, "ωB97M-V": 812.1, "Hartree–Fock": 814.0, "MP2": 812.9, "CCSD(T)": 812.4, "ZBL": 757.9, "Kr–C": 836.0, "Molière": 795.2}, {"distance_Å": 0.125, "r²SCAN": 591.7, "LDA": 591.3, "PBE0": 591.4, "ωB97M-V": 590.5, "Hartree–Fock": 592.8, "MP2": 591.6, "CCSD(T)": 590.9, "ZBL": 543.3, "Kr–C": 607.7, "Molière": 578.7}, {"distance_Å": 0.15, "r²SCAN": 452.2, "LDA": 451.4, "PBE0": 452.1, "ωB97M-V": 451.2, "Hartree–Fock": 454.2, "MP2": 452.4, "CCSD(T)": 451.7, "ZBL": 408.1, "Kr–C": 462.2, "Molière": 440.9}, {"distance_Å": 0.2, "r²SCAN": 291.1, "LDA": 289.9, "PBE0": 291.1, "ωB97M-V": 290.4, "Hartree–Fock": 293.7, "MP2": 291.8, "CCSD(T)": 291.1, "ZBL": 252.0, "Kr–C": 292.4, "Molière": 279.6}, {"distance_Å": 0.25, "r²SCAN": 202.8, "LDA": 201.3, "PBE0": 202.9, "ωB97M-V": 202.2, "Hartree–Fock": 205.5, "MP2": 203.7, "CCSD(T)": 203.0, "ZBL": 168.2, "Kr–C": 200.0, "Molière": 191.6}, {"distance_Å": 0.3, "r²SCAN": 147.4, "LDA": 145.9, "PBE0": 147.4, "ωB97M-V": 146.8, "Hartree–Fock": 149.9, "MP2": 148.2, "CCSD(T)": 147.5, "ZBL": 118.0, "Kr–C": 144.1, "Molière": 138.3}, {"distance_Å": 0.35, "r²SCAN": 109.6, "LDA": 108.2, "PBE0": 109.5, "ωB97M-V": 109.0, "Hartree–Fock": 111.7, "MP2": 110.1, "CCSD(T)": 109.5, "ZBL": 85.84, "Kr–C": 107.7, "Molière": 103.7}, {"distance_Å": 0.4, "r²SCAN": 82.6, "LDA": 81.3, "PBE0": 82.46, "ωB97M-V": 81.99, "Hartree–Fock": 84.28, "MP2": 82.89, "CCSD(T)": 82.25, "ZBL": 64.16, "Kr–C": 82.7, "Molière": 80.15}, {"distance_Å": 0.45, "r²SCAN": 62.9, "LDA": 61.72, "PBE0": 62.7, "ωB97M-V": 62.27, "Hartree–Fock": 64.08, "MP2": 62.99, "CCSD(T)": 62.34, "ZBL": 49.02, "Kr–C": 64.9, "Molière": 63.43}, {"distance_Å": 0.5, "r²SCAN": 48.3, "LDA": 47.27, "PBE0": 48.12, "ωB97M-V": 47.72, "Hartree–Fock": 49.15, "MP2": 48.31, "CCSD(T)": 47.64, "ZBL": 38.13, "Kr–C": 51.81, "Molière": 51.18}, {"distance_Å": 0.6, "r²SCAN": 29.18, "LDA": 28.51, "PBE0": 29.18, "ωB97M-V": 28.84, "Hartree–Fock": 29.75, "MP2": 29.26, "CCSD(T)": 28.57, "ZBL": 24.08, "Kr–C": 34.34, "Molière": 34.89}, {"distance_Å": 0.7, "r²SCAN": 18.4, "LDA": 17.87, "PBE0": 18.41, "ωB97M-V": 18.24, "Hartree–Fock": 18.83, "MP2": 18.48, "CCSD(T)": 17.86, "ZBL": 15.93, "Kr–C": 23.68, "Molière": 24.9}, {"distance_Å": 0.8, "r²SCAN": 12.21, "LDA": 11.76, "PBE0": 12.23, "ωB97M-V": 12.16, "Hartree–Fock": 12.58, "MP2": 12.3, "CCSD(T)": 11.73, "ZBL": 10.91, "Kr–C": 16.83, "Molière": 18.37}, {"distance_Å": 0.9, "r²SCAN": 8.568, "LDA": 8.188, "PBE0": 8.6, "ωB97M-V": 8.565, "Hartree–Fock": 8.9, "MP2": 8.666, "CCSD(T)": 8.121, "ZBL": 7.69, "Kr–C": 12.25, "Molière": 13.88}, {"distance_Å": 1.0, "r²SCAN": 6.339, "LDA": 6.03, "PBE0": 6.38, "ωB97M-V": 6.336, "Hartree–Fock": 6.649, "MP2": 6.453, "CCSD(T)": 5.898, "ZBL": 5.544, "Kr–C": 9.098, "Molière": 10.67}, {"distance_Å": 1.1, "r²SCAN": 4.9, "LDA": 4.655, "PBE0": 4.948, "ωB97M-V": 4.85, "Hartree–Fock": 5.194, "MP2": 5.026, "CCSD(T)": 4.438, "ZBL": 4.072, "Kr–C": 6.87, "Molière": 8.323}, {"distance_Å": 1.2, "r²SCAN": 3.906, "LDA": 3.69, "PBE0": 3.959, "ωB97M-V": 3.766, "Hartree–Fock": 4.188, "MP2": 4.04, "CCSD(T)": 3.397, "ZBL": 3.038, "Kr–C": 5.263, "Molière": 6.56}, {"distance_Å": 1.3, "r²SCAN": 3.168, "LDA": 2.856, "PBE0": 3.154, "ωB97M-V": 2.904, "Hartree–Fock": 3.439, "MP2": 3.22, "CCSD(T)": 2.59, "ZBL": 2.296, "Kr–C": 4.082, "Molière": 5.215}, {"distance_Å": 1.4, "r²SCAN": 2.519, "LDA": 2.149, "PBE0": 2.436, "ωB97M-V": 2.175, "Hartree–Fock": 2.849, "MP2": 2.51, "CCSD(T)": 1.922, "ZBL": 1.755, "Kr–C": 3.201, "Molière": 4.175}, {"distance_Å": 1.5, "r²SCAN": 1.904, "LDA": 1.534, "PBE0": 1.814, "ωB97M-V": 1.544, "Hartree–Fock": 2.364, "MP2": 1.894, "CCSD(T)": 1.349, "ZBL": 1.354, "Kr–C": 2.535, "Molière": 3.361}, {"distance_Å": 1.6, "r²SCAN": 1.37, "LDA": 1.0, "PBE0": 1.275, "ωB97M-V": 0.998, "Hartree–Fock": 1.957, "MP2": 1.357, "CCSD(T)": 0.852, "ZBL": 1.054, "Kr–C": 2.024, "Molière": 2.719}, {"distance_Å": 1.8, "r²SCAN": 0.513, "LDA": 0.161, "PBE0": 0.421, "ωB97M-V": 0.148, "Hartree–Fock": 1.209, "MP2": 0.502, "CCSD(T)": 0.066, "ZBL": 0.654, "Kr–C": 1.318, "Molière": 1.801}, {"distance_Å": 2.0, "r²SCAN": -0.085, "LDA": -0.405, "PBE0": -0.163, "ωB97M-V": -0.412, "Hartree–Fock": 0.594, "MP2": -0.085, "CCSD(T)": -0.469, "ZBL": 0.417, "Kr–C": 0.879, "Molière": 1.209}, {"distance_Å": 2.2, "r²SCAN": -0.465, "LDA": -0.754, "PBE0": -0.529, "ωB97M-V": -0.744, "Hartree–Fock": 0.197, "MP2": -0.452, "CCSD(T)": -0.799, "ZBL": 0.272, "Kr–C": 0.596, "Molière": 0.82}], "closest_approach": {"about": "The turning point of a head-on collision with that energy in the centre-of-mass frame, by interpolating each method's energies.", "values": [{"energy_eV": 1, "distance_Å": {"r²SCAN": 1.678, "LDA": 1.6, "PBE0": 1.657, "ωB97M-V": 1.6, "Hartree–Fock": 1.862, "MP2": 1.675, "CCSD(T)": 1.569, "ZBL": 1.622, "Kr–C": 1.935, "Molière": 2.097}, "formulas'_errors_in_%_of_r²SCAN's_distance": {"ZBL": -3.4, "Kr–C": 15.3, "Molière": 25.0}, "of_the_methods_but_Hartree–Fock": {"spread_in_%_of_r²SCAN's_distance": 6.5, "against_ZBL": "they disagree on the sign"}}, {"energy_eV": 3, "distance_Å": {"r²SCAN": 1.325, "LDA": 1.281, "PBE0": 1.32, "ωB97M-V": 1.288, "Hartree–Fock": 1.372, "MP2": 1.329, "CCSD(T)": 1.247, "ZBL": 1.204, "Kr–C": 1.427, "Molière": 1.553}, "formulas'_errors_in_%_of_r²SCAN's_distance": {"ZBL": -9.1, "Kr–C": 7.7, "Molière": 17.2}, "of_the_methods_but_Hartree–Fock": {"spread_in_%_of_r²SCAN's_distance": 6.3, "against_ZBL": "all stop the atoms farther apart"}}, {"energy_eV": 10, "distance_Å": {"r²SCAN": 0.854, "LDA": 0.843, "PBE0": 0.855, "ωB97M-V": 0.854, "Hartree–Fock": 0.864, "MP2": 0.857, "CCSD(T)": 0.842, "ZBL": 0.824, "Kr–C": 0.968, "Molière": 1.026}, "formulas'_errors_in_%_of_r²SCAN's_distance": {"ZBL": -3.5, "Kr–C": 13.2, "Molière": 20.0}, "of_the_methods_but_Hartree–Fock": {"spread_in_%_of_r²SCAN's_distance": 1.8, "against_ZBL": "all stop the atoms farther apart"}}, {"energy_eV": 30, "distance_Å": {"r²SCAN": 0.594, "LDA": 0.589, "PBE0": 0.594, "ωB97M-V": 0.592, "Hartree–Fock": 0.598, "MP2": 0.595, "CCSD(T)": 0.59, "ZBL": 0.551, "Kr–C": 0.635, "Molière": 0.643}, "formulas'_errors_in_%_of_r²SCAN's_distance": {"ZBL": -7.3, "Kr–C": 6.9, "Molière": 8.3}, "of_the_methods_but_Hartree–Fock": {"spread_in_%_of_r²SCAN's_distance": 0.9, "against_ZBL": "all stop the atoms farther apart"}}, {"energy_eV": 100, "distance_Å": {"r²SCAN": 0.366, "LDA": 0.3636, "PBE0": 0.3658, "ωB97M-V": 0.3649, "Hartree–Fock": 0.3695, "MP2": 0.3668, "CCSD(T)": 0.3657, "ZBL": 0.3254, "Kr–C": 0.3635, "Molière": 0.3568}, "formulas'_errors_in_%_of_r²SCAN's_distance": {"ZBL": -11.1, "Kr–C": -0.7, "Molière": -2.5}, "of_the_methods_but_Hartree–Fock": {"spread_in_%_of_r²SCAN's_distance": 0.9, "against_ZBL": "all stop the atoms farther apart"}}, {"energy_eV": 300, "distance_Å": {"r²SCAN": 0.1962, "LDA": 0.1957, "PBE0": 0.1962, "ωB97M-V": 0.1959, "Hartree–Fock": 0.1973, "MP2": 0.1965, "CCSD(T)": 0.1962, "ZBL": 0.1807, "Kr–C": 0.1969, "Molière": 0.1916}, "formulas'_errors_in_%_of_r²SCAN's_distance": {"ZBL": -7.9, "Kr–C": 0.4, "Molière": -2.4}, "of_the_methods_but_Hartree–Fock": {"spread_in_%_of_r²SCAN's_distance": 0.4, "against_ZBL": "all stop the atoms farther apart"}}, {"energy_eV": 1000, "distance_Å": {"r²SCAN": 0.086, "LDA": 0.0861, "PBE0": 0.086, "ωB97M-V": 0.086, "Hartree–Fock": 0.0861, "MP2": 0.086, "CCSD(T)": 0.086, "ZBL": 0.0823, "Kr–C": 0.0878, "Molière": 0.0846}, "formulas'_errors_in_%_of_r²SCAN's_distance": {"ZBL": -4.4, "Kr–C": 2.0, "Molière": -1.7}, "of_the_methods_but_Hartree–Fock": {"spread_in_%_of_r²SCAN's_distance": 0.1, "against_ZBL": "all stop the atoms farther apart"}}]}, "momentum_transfer_cross_section": {"about": "The classical scattering integral of 1 − cos θ over the impact area, at that energy in the centre-of-mass frame, by our own quadrature. A calculated curve counts only where it's positive, so the pair's attraction is left out. The nuclear stopping is the energy that the moving atom loses to one at rest, integrated over the impact area, and so is that area times half its loss in a head-on collision. It's for the elements' mean masses, and leaves out electronic stopping.", "values": [{"energy_eV": 100, "area_Å²": {"r²SCAN": 0.606, "LDA": 0.597, "PBE0": 0.605, "ωB97M-V": 0.602, "Hartree–Fock": 0.615, "MP2": 0.607, "CCSD(T)": 0.602, "ZBL": 0.494, "Kr–C": 0.637, "Molière": 0.632}, "formulas'_errors_in_%_of_r²SCAN's_area": {"ZBL": -18.5, "Kr–C": 5.1, "Molière": 4.3}, "nuclear_stopping": {"Li on Li": {"energy_in_the_laboratory_eV": 200, "eV_Å²": {"r²SCAN": 60.6, "ZBL": 49.4}}}}, {"energy_eV": 300, "area_Å²": {"r²SCAN": 0.212, "LDA": 0.21, "PBE0": 0.212, "ωB97M-V": 0.211, "Hartree–Fock": 0.215, "MP2": 0.213, "CCSD(T)": 0.212, "ZBL": 0.172, "Kr–C": 0.21, "Molière": 0.202}, "formulas'_errors_in_%_of_r²SCAN's_area": {"ZBL": -18.9, "Kr–C": -0.7, "Molière": -4.8}, "nuclear_stopping": {"Li on Li": {"energy_in_the_laboratory_eV": 600, "eV_Å²": {"r²SCAN": 63.6, "ZBL": 51.6}}}}, {"energy_eV": 1000, "area_Å²": {"r²SCAN": 0.049, "LDA": 0.0489, "PBE0": 0.049, "ωB97M-V": 0.0489, "Hartree–Fock": 0.0493, "MP2": 0.0491, "CCSD(T)": 0.049, "ZBL": 0.0427, "Kr–C": 0.0501, "Molière": 0.0471}, "formulas'_errors_in_%_of_r²SCAN's_area": {"ZBL": -12.9, "Kr–C": 2.1, "Molière": -3.9}, "nuclear_stopping": {"Li on Li": {"energy_in_the_laboratory_eV": 2000, "eV_Å²": {"r²SCAN": 49.0, "ZBL": 42.7}}}}]}, "electronic_states": {"about": "In r²SCAN. The screening is the energy as a share of the bare nuclei's repulsion. The spin is the excess of electrons with one spin over those with the other, or 2S. Where S² is well over S(S + 1), the determinant mixes several spin states, and its spin needn't be the true ground state's. Other methods' spins are given where their lowest configuration's differs. A dipole is positive if the second atom's end is. The next configuration's energy is over the lowest's, and is given only where one that was run lies within 1 eV. It has to differ in its numbers of σ, π, δ or φ electrons, or of doubly filled orbitals.", "values": [{"distance_Å": 0.05, "screening": 0.781, "electrons": "5 σ, 1 π", "spin": 2, "S²": 2.01, "highest_filled_level_eV": -6.8, "next_configuration_eV": 0.41, "starts_tried": 10}, {"distance_Å": 0.07, "screening": 0.712, "electrons": "5 σ, 1 π", "spin": 2, "S²": 2.01, "highest_filled_level_eV": -6.91, "next_configuration_eV": 0.85, "starts_tried": 11}, {"distance_Å": 0.1, "screening": 0.627, "electrons": "5 σ, 1 π", "spin": 2, "S²": 2.01, "highest_filled_level_eV": -7.03, "next_configuration_eV": 0.77, "starts_tried": 10}, {"distance_Å": 0.125, "screening": 0.571, "electrons": "6 σ", "spin": 0, "S²": 0.0, "highest_filled_level_eV": -7.46, "spin_in_other_methods": {"Hartree–Fock": 4}, "next_configuration_eV": 0.25, "starts_tried": 9}, {"distance_Å": 0.15, "screening": 0.523, "electrons": "6 σ", "spin": 0, "S²": 0.0, "highest_filled_level_eV": -8.56, "starts_tried": 7}, {"distance_Å": 0.2, "screening": 0.449, "electrons": "6 σ", "spin": 0, "S²": 0.0, "highest_filled_level_eV": -7.87, "starts_tried": 7}, {"distance_Å": 0.25, "screening": 0.391, "electrons": "6 σ", "spin": 0, "S²": 0.0, "highest_filled_level_eV": -6.87, "starts_tried": 7}, {"distance_Å": 0.3, "screening": 0.341, "electrons": "6 σ", "spin": 0, "S²": 0.0, "highest_filled_level_eV": -6.22, "next_configuration_eV": 0.74, "starts_tried": 7}, {"distance_Å": 0.35, "screening": 0.296, "electrons": "6 σ", "spin": 0, "S²": 0.0, "highest_filled_level_eV": -5.78, "next_configuration_eV": 0.48, "starts_tried": 7}, {"distance_Å": 0.4, "screening": 0.255, "electrons": "6 σ", "spin": 0, "S²": 0.0, "highest_filled_level_eV": -5.47, "spin_in_other_methods": {"Hartree–Fock": 2}, "next_configuration_eV": 0.27, "starts_tried": 8}, {"distance_Å": 0.45, "screening": 0.218, "electrons": "6 σ", "spin": 0, "S²": 0.0, "highest_filled_level_eV": -5.24, "spin_in_other_methods": {"Hartree–Fock": 2}, "next_configuration_eV": 0.1, "starts_tried": 9}, {"distance_Å": 0.5, "screening": 0.186, "electrons": "5 σ, 1 π", "spin": 2, "S²": 2.0, "highest_filled_level_eV": -4.1, "spin_in_other_methods": {"LDA": 0, "PBE0": 0, "ωB97M-V": 0, "MP2": 0, "CCSD(T)": 0}, "next_configuration_eV": 0.02, "starts_tried": 10}, {"distance_Å": 0.6, "screening": 0.135, "electrons": "5 σ, 1 π", "spin": 2, "S²": 2.0, "highest_filled_level_eV": -4.03, "spin_in_other_methods": {"LDA": 0, "ωB97M-V": 0, "MP2": 0, "CCSD(T)": 0}, "next_configuration_eV": 0.21, "starts_tried": 10}, {"distance_Å": 0.7, "screening": 0.0994, "electrons": "5 σ, 1 π", "spin": 2, "S²": 2.0, "highest_filled_level_eV": -3.96, "spin_in_other_methods": {"ωB97M-V": 0, "CCSD(T)": 0}, "next_configuration_eV": 0.31, "starts_tried": 11}, {"distance_Å": 0.8, "screening": 0.0754, "electrons": "5 σ, 1 π", "spin": 2, "S²": 2.0, "highest_filled_level_eV": -3.88, "spin_in_other_methods": {"ωB97M-V": 0, "CCSD(T)": 0}, "next_configuration_eV": 0.36, "starts_tried": 11}, {"distance_Å": 0.9, "screening": 0.0595, "electrons": "5 σ, 1 π", "spin": 2, "S²": 2.0, "highest_filled_level_eV": -3.79, "spin_in_other_methods": {"ωB97M-V": 0, "CCSD(T)": 0}, "next_configuration_eV": 0.37, "starts_tried": 11}, {"distance_Å": 1.0, "screening": 0.0489, "electrons": "5 σ, 1 π", "spin": 2, "S²": 2.0, "highest_filled_level_eV": -3.69, "spin_in_other_methods": {"ωB97M-V": 0, "CCSD(T)": 0}, "next_configuration_eV": 0.34, "starts_tried": 11}, {"distance_Å": 1.1, "screening": 0.0416, "electrons": "5 σ, 1 π", "spin": 2, "S²": 2.0, "highest_filled_level_eV": -3.57, "spin_in_other_methods": {"ωB97M-V": 0, "CCSD(T)": 0}, "next_configuration_eV": 0.28, "starts_tried": 11}, {"distance_Å": 1.2, "screening": 0.0362, "electrons": "5 σ, 1 π", "spin": 2, "S²": 2.0, "highest_filled_level_eV": -3.44, "spin_in_other_methods": {"LDA": 0, "ωB97M-V": 0, "CCSD(T)": 0}, "next_configuration_eV": 0.18, "starts_tried": 11}, {"distance_Å": 1.3, "screening": 0.0318, "electrons": "5 σ, 1 π", "spin": 2, "S²": 2.0, "highest_filled_level_eV": -3.29, "spin_in_other_methods": {"LDA": 0, "PBE0": 0, "ωB97M-V": 0, "MP2": 0, "CCSD(T)": 0}, "next_configuration_eV": 0.07, "starts_tried": 11}, {"distance_Å": 1.4, "screening": 0.0272, "electrons": "6 σ", "spin": 0, "S²": 0.0, "highest_filled_level_eV": -3.86, "spin_in_other_methods": {"Hartree–Fock": 2}, "next_configuration_eV": 0.07, "starts_tried": 10}, {"distance_Å": 1.5, "screening": 0.022, "electrons": "6 σ", "spin": 0, "S²": 0.0, "highest_filled_level_eV": -3.78, "spin_in_other_methods": {"Hartree–Fock": 2}, "next_configuration_eV": 0.21, "starts_tried": 10}, {"distance_Å": 1.6, "screening": 0.0169, "electrons": "6 σ", "spin": 0, "S²": 0.0, "highest_filled_level_eV": -3.7, "spin_in_other_methods": {"Hartree–Fock": 2}, "next_configuration_eV": 0.34, "starts_tried": 8}, {"distance_Å": 1.8, "screening": 0.00713, "electrons": "6 σ", "spin": 0, "S²": 0.0, "highest_filled_level_eV": -3.57, "next_configuration_eV": 0.59, "starts_tried": 8}, {"distance_Å": 2.0, "screening": -0.00131, "electrons": "6 σ", "spin": 0, "S²": 0.0, "highest_filled_level_eV": -3.46, "next_configuration_eV": 0.78, "starts_tried": 8}, {"distance_Å": 2.2, "screening": -0.00789, "electrons": "6 σ", "spin": 0, "S²": 0.0, "highest_filled_level_eV": -3.37, "next_configuration_eV": 0.91, "starts_tried": 8}]}, "convergence_with_the_basis": [{"distance_Å": 0.05, "r²SCAN_eV": {"double_zeta": 2025.6, "triple_zeta": 2025.0, "quadruple_zeta": 2024.9}, "triple_over_quadruple_in_%": 0.0}, {"distance_Å": 0.2, "r²SCAN_eV": {"double_zeta": 292.0, "triple_zeta": 291.1, "quadruple_zeta": 291.1}, "triple_over_quadruple_in_%": 0.0}, {"distance_Å": 0.6, "r²SCAN_eV": {"double_zeta": 29.31, "triple_zeta": 29.18, "quadruple_zeta": 29.17}, "triple_over_quadruple_in_%": 0.0}, {"distance_Å": 1.3, "r²SCAN_eV": {"double_zeta": 3.239, "triple_zeta": 3.168, "quadruple_zeta": 3.167}, "triple_over_quadruple_in_%": 0.1}], "against_VASP": {"about": "How close VASP's PAW files can come. These are other runs than those above: r²SCAN without spin and with Fermi smearing of 0.3 eV, for the pair and its atoms, so that both codes treat spin and occupations alike. The values are free energies. VASP had its PBE-made files, a cubic box of 11 Å and the stated cutoff. Its error is against PySCF with all electrons, and includes those of its frozen cores, its overlapping spheres, its cutoff and its box, and that of PySCF's basis. The box's reached 3.5% in tests with Cs, at 3 eV. VASP's error is given as a percentage only where the all-electron repulsion is over 3 eV. A null is a run that didn't converge or finish, as VASP's may not where its spheres overlap far.", "values": [{"distance_Å": 0.2, "all_electrons_eV": 291.2, "VASP_eV": {"Li at 400 eV": 51.99, "Li_sv at 500 eV": null, "Li_AE_GW at 900 eV": 415.2}, "error_in_%": {"Li at 400 eV": -82.1, "Li_AE_GW at 900 eV": 42.6}}, {"distance_Å": 0.25, "all_electrons_eV": 202.8, "VASP_eV": {"Li at 400 eV": 38.65, "Li_sv at 500 eV": null, "Li_AE_GW at 900 eV": 283.5}, "error_in_%": {"Li at 400 eV": -80.9, "Li_AE_GW at 900 eV": 39.8}}, {"distance_Å": 0.3, "all_electrons_eV": 147.4, "VASP_eV": {"Li at 400 eV": 30.17, "Li_sv at 500 eV": null, "Li_AE_GW at 900 eV": 198.3}, "error_in_%": {"Li at 400 eV": -79.5, "Li_AE_GW at 900 eV": 34.6}}, {"distance_Å": 0.35, "all_electrons_eV": 109.6, "VASP_eV": {"Li at 400 eV": 24.44, "Li_sv at 500 eV": null, "Li_AE_GW at 900 eV": 140.7}, "error_in_%": {"Li at 400 eV": -77.7, "Li_AE_GW at 900 eV": 28.3}}, {"distance_Å": 0.4, "all_electrons_eV": 82.62, "VASP_eV": {"Li at 400 eV": 20.37, "Li_sv at 500 eV": null, "Li_AE_GW at 900 eV": 100.6}, "error_in_%": {"Li at 400 eV": -75.3, "Li_AE_GW at 900 eV": 21.8}}, {"distance_Å": 0.45, "all_electrons_eV": 62.89, "VASP_eV": {"Li at 400 eV": 17.36, "Li_sv at 500 eV": null, "Li_AE_GW at 900 eV": 72.67}, "error_in_%": {"Li at 400 eV": -72.4, "Li_AE_GW at 900 eV": 15.6}}, {"distance_Å": 0.5, "all_electrons_eV": 48.29, "VASP_eV": {"Li at 400 eV": 15.04, "Li_sv at 500 eV": null, "Li_AE_GW at 900 eV": 53.3}, "error_in_%": {"Li at 400 eV": -68.9, "Li_AE_GW at 900 eV": 10.4}}, {"distance_Å": 0.6, "all_electrons_eV": 29.29, "VASP_eV": {"Li at 400 eV": 11.69, "Li_sv at 500 eV": -34.07, "Li_AE_GW at 900 eV": 30.92}, "error_in_%": {"Li at 400 eV": -60.1, "Li_sv at 500 eV": -216.3, "Li_AE_GW at 900 eV": 5.6}}, {"distance_Å": 0.7, "all_electrons_eV": 18.56, "VASP_eV": {"Li at 400 eV": 9.366, "Li_sv at 500 eV": -46.29, "Li_AE_GW at 900 eV": 19.84}, "error_in_%": {"Li at 400 eV": -49.5, "Li_sv at 500 eV": -349.4, "Li_AE_GW at 900 eV": 6.9}}, {"distance_Å": 0.8, "all_electrons_eV": 12.38, "VASP_eV": {"Li at 400 eV": 7.658, "Li_sv at 500 eV": -52.13, "Li_AE_GW at 900 eV": 13.3}, "error_in_%": {"Li at 400 eV": -38.2, "Li_sv at 500 eV": -521.0, "Li_AE_GW at 900 eV": 7.4}}, {"distance_Å": 0.9, "all_electrons_eV": 8.725, "VASP_eV": {"Li at 400 eV": 6.348, "Li_sv at 500 eV": 3.385, "Li_AE_GW at 900 eV": 9.235}, "error_in_%": {"Li at 400 eV": -27.2, "Li_sv at 500 eV": -61.2, "Li_AE_GW at 900 eV": 5.8}}, {"distance_Å": 1.0, "all_electrons_eV": 6.462, "VASP_eV": {"Li at 400 eV": 5.299, "Li_sv at 500 eV": 7.71, "Li_AE_GW at 900 eV": 6.715}, "error_in_%": {"Li at 400 eV": -18.0, "Li_sv at 500 eV": 19.3, "Li_AE_GW at 900 eV": 3.9}}, {"distance_Å": 1.1, "all_electrons_eV": 4.972, "VASP_eV": {"Li at 400 eV": 4.425, "Li_sv at 500 eV": 5.424, "Li_AE_GW at 900 eV": 5.084}, "error_in_%": {"Li at 400 eV": -11.0, "Li_sv at 500 eV": 9.1, "Li_AE_GW at 900 eV": 2.2}}, {"distance_Å": 1.2, "all_electrons_eV": 3.912, "VASP_eV": {"Li at 400 eV": 3.671, "Li_sv at 500 eV": 4.045, "Li_AE_GW at 900 eV": 3.959}, "error_in_%": {"Li at 400 eV": -6.2, "Li_sv at 500 eV": 3.4, "Li_AE_GW at 900 eV": 1.2}}]}, "notes_on_the_results": {"doubts": ["At 0.7, 0.8, 0.9, 1, 1.1, 1.2, 1.3 Å a coupled-cluster amplitude is over 0.25, so one determinant describes the pair poorly, and MP2 and CCSD(T) are less sure there."]}, "run_times": ["a free atom's levels in PySCF, in r²SCAN and then Hartree–Fock, to choose its frozen core (1 atoms): 3 s on 16 vCPUs (AMD EPYC).", "all-electron runs of a free atom in PySCF: a search of its configurations in r²SCAN, and then LDA, PBE0, ωB97M-V, Hartree–Fock, MP2 and CCSD(T) (1 atoms): 7 s on 16 vCPUs (AMD EPYC).", "all-electron runs of the pair at each distance in PySCF: a search of its configurations in r²SCAN, and then LDA, PBE0, ωB97M-V, Hartree–Fock, MP2 and CCSD(T) (2 atoms): 133 s on 16 vCPUs (Intel Xeon).", "a search of the pair's configurations, in all-electron Hartree–Fock in PySCF (2 atoms): 17 s on 16 vCPUs (AMD EPYC).", "all-electron r²SCAN single points without spin in PySCF, of the pair and its atoms (2 atoms): 11 s on 16 vCPUs (AMD EPYC)."]}